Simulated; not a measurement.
{"formula": "TiRh4Pt4", "space_group": "Cm", "property": "electric field gradients and quadrupole couplings", "method": {"name": "r²SCAN", "program": "dft", "known_error": "These runs use's own PAW data, which differ from the ground state's."}, "notes": ["The gradients are for atoms at rest. Vzz is the tensor's principal value of largest size. A coupling is the size of eQVzz/h, for the isotope's tabulated quadrupole moment Q (Stone, IAEA, INDC(NDS)-0833, 2021). A site's number counts its element's sites in the structure's order.", "Spin–orbit coupling is left out, which can move the gradients at and beside Pt. In our tests it moved some heavy elements' by next to nothing, and Bi's in Bi₂Se₃ by over half."], "caution": "Some of these results are doubtful; see the notes after them.", "structure": {"cell": {"a": 8.679, "b": 3.867, "c": 8.198, "beta": 108.34}, "sites": [["Ti", "2a", 0, 0, 0], ["Rh", "2a", 0.0012, 0, 0.3282], ["Rh", "2a", 0.3351, 0, 0.4468], ["Rh", "2a", 0.6588, 0, 0.5462], ["Rh", "2a", 0.6637, 0, 0.8831], ["Pt", "2a", 0.3314, 0, 0.1088], ["Pt", "2a", 0.3345, 0, 0.7787], ["Pt", "2a", 0.6636, 0, 0.2194], ["Pt", "2a", 0.9984, 0, 0.6677]], "relaxed_in": "r²SCAN", "starting_structure": "a calculated one from the Alexandria database"}, "values": {"sites": {"Ti": {"Vzz_1e21_V_per_m2": -0.3, "asymmetry": 0.32, "isotope": "49Ti", "quadrupole_coupling_size_MHz": 1.77, "highest_NQR_line_MHz": 0.376}, "Rh1": {"Vzz_1e21_V_per_m2": -2.49, "asymmetry": 0.14}, "Rh2": {"Vzz_1e21_V_per_m2": 1.49, "asymmetry": 0.24}, "Rh3": {"Vzz_1e21_V_per_m2": -1.22, "asymmetry": 0.17}, "Rh4": {"Vzz_1e21_V_per_m2": 1.7, "asymmetry": 0.17}, "Pt1": {"Vzz_1e21_V_per_m2": 1.6, "asymmetry": 0.75, "Vzz_axis": "at 47° to its shortest bond (to Pt)"}, "Pt2": {"Vzz_1e21_V_per_m2": -4.22, "asymmetry": 0.35, "Vzz_axis": "at 36° to its shortest bond (to Pt)"}, "Pt3": {"Vzz_1e21_V_per_m2": -3.87, "asymmetry": 0.36, "Vzz_axis": "at 37° to its shortest bond (to Rh)"}, "Pt4": {"Vzz_1e21_V_per_m2": 1.29, "asymmetry": 0.88, "Vzz_axis": "at 48° to its shortest bond (to Rh)"}}}, "ground_state": {"method": "r²SCAN", "program": "dft", "energy_above_hull_meV_per_atom": 39, "magnetic_order": "none"}, "notes_on_the_results": {"notes": ["By Löwdin's projections in the DFT code, Pt1's d orbitals hold 8.89 electrons, and dxy + dx²−y² − (dxz + dyz)/2 − dz² is −0.03, with z along the axis of Vzz; Pt2's d orbitals hold 8.90 electrons, and dxy + dx²−y² − (dxz + dyz)/2 − dz² is +0.06, with z along the axis of Vzz; Pt3's d orbitals hold 8.90 electrons, and dxy + dx²−y² − (dxz + dyz)/2 − dz² is +0.04, with z along the axis of Vzz. These counts move charge from anions to cations, so they compare only between sites with like neighbours, and to about 0.03 electron. A positive imbalance makes Vzz more positive, but uneven p orbitals, which aren't counted, often outweigh it.", "The gradient at Pt1, Pt2, Pt3 and Pt4 is what is left of large parts that cancel.", "At Ti, Rh1, Rh2, Rh3 and Rh4, a coarser mesh of k-points may change the gradient by up to a quarter, or by 0.04 × 10²¹ V/m² where it is small.", "We haven't compared a gradient at Pt1, Pt2, Pt3 and Pt4 with measurement, so the known error doesn't cover it.", "Where the asymmetry is near 1, Vzz's sign and axis say little."]}, "run_times": {"this_property": ["r²SCAN single point with electric field gradients (9 atoms, 3,456 k-points): 2.6 min on 16 vCPUs (Intel Xeon).", "r²SCAN single point with electric field gradients on a coarser k-mesh as a check (9 atoms, 1,512 k-points): 3.1 min on 4 vCPUs (Intel Xeon).", "r²SCAN single point (9 atoms, 675 k-points): 32 s on 16 vCPUs (AMD EPYC).", "Together these used 63 vCPU-minutes."]}}